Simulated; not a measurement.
{"formula": "GeAs2Se4", "space_group": "R-3m", "property": "surface energy and band edges", "of": {"face": "(1 0 -1 4)", "termination": "half a plane of Ge, with Se at 0.49 Å beneath it as cut"}, "method": {"name": "r²SCAN+rVV10 on a slab, with HSE06 for the band edges that are marked so", "program": "dft", "known_error": "In our tests on ten faces, ionisation energies were on average 0.4 eV off in HSE06 and 0.8 in r²SCAN, and up to 1.1 and 1.7 too low (MgO), and seven faces' affinities 0.3 and 0.4 eV off on average, and up to 0.9 and 1.2; the surface energy is untested."}, "notes": ["The band edges are the crystal's own, and leave out the face's states in the gap.", "Layers, chains or molecules can stay where the learned potential left them, with forces under the limit, so the outer atoms' moves are unsure.", "The cut leaves half of one plane on each side, and a face that ends in a whole plane can have very different values.", "The cut breaks 7.9 As–Se (2.62 to 2.82 Å) and 5.9 Ge–Se (2.75 Å) bonds per nm², for the two new faces together.", "The slab is bare and stoichiometric. A learned potential (PET-OMat) chose its cut and starting positions, from which r²SCAN+rVV10 relaxed it, with its middle held. A reconstruction may have been missed."], "caution": "Some of these results are doubtful; see the notes after them.", "structure": {"cell": {"a": 3.82, "c": 37.696}, "sites": [["Ge", "3a", 0, 0, 0], ["As", "6c", 0, 0, 0.4239], ["Se", "6c", 0, 0, 0.1282], ["Se", "6c", 0, 0, 0.2896]], "relaxed_in": "r²SCAN+rVV10", "starting_structure": "a calculated one, made by putting other elements into a structure from the Materials Project or the Crystallography Open Database and relaxing it with the learned potential PET-OMat", "slab": {"atoms": 84, "thickness_A": 18.7, "surface_cell": {"a": 7.64, "b": 13.32, "gamma": 90.0}}}, "values": {"surface_energy_J_per_m2": null, "ionisation_energy_eV": 4.99, "electron_affinity_eV": 4.37, "ionisation_energy_hse06_eV": 5.09, "electron_affinity_hse06_eV": 4.26, "gap_at_face_eV": 0.45, "filled_surface_states_above_valence_top_eV": 0.16, "tensile_surface_stress_averaged_over_directions_N_per_m": -0.5, "outer_atoms_move_out_from_slab_middle_A": {"Ge": -0.11}}, "ground_state": {"method": "r²SCAN+rVV10", "program": "dft", "energy_above_hull_meV_per_atom": 73, "magnetic_order": "none"}, "notes_on_the_results": {"notes": ["Relaxed in a learned potential, the crystal would itself distort in this face's cell. That may have lowered the surface energy by up to 0.04 J/m², so it isn't given as a value. The slab's free planes may have distorted too, so its other values are less sure.", "Another cut of this face gives 0.33 J/m².", "The remaining notes are on the crystal's structure and ground state.", "At its size, the gap in r²SCAN+rVV10 is typically 20 to 40% too narrow, by our tests, and can be under half the real one."]}, "run_times": {"this_property": ["The learned potential PET-OMat, first guess at the structure, which DFT may not use (7 atoms): 8 s on 4 vCPUs (AMD EPYC).", "The learned potential PET-OMat, screening and relaxations of candidate slabs, 3 runs (at most 128 atoms): from 54 s (1 face) to 2.8 min (15 faces) on 16 vCPUs, summing to 5.0 min.", "r²SCAN+rVV10 relaxation in a fixed cell (7 atoms, 36 k-points, cell with vacuum, 4 steps): 17 s on 4 vCPUs (Intel Xeon Platinum 8124M).", "r²SCAN+rVV10 single point, 6 runs: from 6 s (7 atoms, 25 k-points, cell with vacuum) to 20 s (7 atoms, 264 k-points) on 4 vCPUs (AMD EPYC), summing to 76 s.", "r²SCAN+rVV10 single point, 14 runs: from 9 s (14 atoms, 96 k-points) to 99 s (84 atoms, 12 k-points, cell with vacuum) on 16 vCPUs (AMD EPYC), summing to 8.1 min.", "r²SCAN+rVV10 relaxation in a fixed cell, 9 runs (cell with vacuum): from 9 s (14 atoms, 36 k-points, 4 steps) to 2.3 min (84 atoms, 6 k-points, 7 steps) on 16 vCPUs (AMD EPYC), summing to 9.6 min.", "r²SCAN+rVV10 single point with band energies, 5 runs (cell with vacuum): from 9 s (14 atoms, 64 k-points, bands at 16 k-points) to 3.5 min (84 atoms, 8 k-points, bands at 17 k-points) on 16 vCPUs (AMD EPYC), summing to 8.2 min.", "r²SCAN+rVV10 single point with band energies, 2 runs (7 atoms, bands at 1 k-point): 6 s (98 k-points) and 7 s (128 k-points) on 4 vCPUs (AMD EPYC).", "HSE06 single point with band energies (7 atoms, 98 k-points, bands at 7 k-points): 18 s on 16 vCPUs (AMD EPYC).", "HSE06 single point, 5 runs (cell with vacuum): from 10 s (7 atoms, 25 k-points) to 8.5 min (56 atoms, 6 k-points) on 16 vCPUs (AMD EPYC), summing to 18 min.", "Together these used 13 vCPU-hours.", "These runs were for 5 cuts of its faces together."]}}